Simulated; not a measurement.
{"formula": "CaYMn2O6", "space_group": "Pmn2_1", "property": "orbital make-up of the electronic states", "method": {"name": "r²SCAN+U (U = 1.7 eV on Mn), with Löwdin's projections of the states", "program": "our DFT code", "known_error": "In our tests on eleven compounds of Cr to Ni, VASP's U, which acts on other orbitals than our DFT code's, gave the d states 1 to 9 points more of the valence edge, in one made the lowest empty state another band's, and moved the d states' centre up by up to 0.4 eV and the anion's p down by up to 0.6 in the five where those were compared, while another choice of orbitals often changes a share by 10 to 60% of itself."}, "notes": ["Our DFT code projects the states on free atoms' orbitals, made orthogonal by Löwdin's method, and our own script averages over energy, so counts and shares are approximate.", "A shell's centre is the mean energy of the middle 80% of its filled states, over all its element's atoms, and its marks are the means around their 10% and 90% points. Its count includes its share of the bonds, so a formally empty shell has one too.", "What a shell has below the lowest energy that is counted, as in the 2s bands of N, O and F, is left out, so its count can be short.", "Energies are from the Fermi level, and states are counted down to −12 eV. A shell may have gaps between its marks, so its centre is a mean and needn't be a level. Weight in a distant band can pull a mark far out, and the centre too.", "The U lowers the filled states of the shell that it acts on and raises the empty ones, so these figures depend on its size.", "Densities of states are of both spins, and are converged to about 5%, except beside narrow peaks and in dips. Those at the Fermi level are averaged over about 0.1 eV, so beside a steep edge they take in its tail.", "The rest of the states lies in shells that aren't named, such as most elements' outer s, or in no orbital, as between the atoms. Most metals' empty p shells aren't projected on, so their neighbours' counts and shares take in part of that weight.", "The empty d shell of Ca is projected on for the shares, and not for the counts.", "The d shells of Ca and Y are wide enough to take in part of the neighbours' states, so their weight in the filled states and at the Fermi level can be too high.", "The remaining notes are on the crystal's structure and ground state.", "r²SCAN+U can choose the wrong magnetic order, or give one to a crystal that really has none."], "caution": "The crystal's structure or ground state is in some doubt; see the notes after the results.", "structure": {"cell": {"a": 7.469, "b": 5.467, "c": 5.291}, "sites": [["Ca", "2a", 0, 0.1992, 0], ["Y", "2a", 0, 0.6884, 0.4744], ["Mn", "4b", 0.25, 0.2459, 0.4887], ["O", "2a", 0, 0.2776, 0.5707], ["O", "2a", 0, 0.7734, 0.8932], ["O", "4b", 0.2022, 0.9499, 0.2901], ["O", "4b", 0.2062, 0.4605, 0.1988]], "relaxed_in": "r²SCAN+U (U = 1.7 eV on Mn)", "starting_structure": "a calculated one from the Materials Project"}, "values": {"filled_shells": {"Y 4d": {"electrons_per_atom": 1.2, "centre_eV": -4.26, "lower_mark_eV": -6.3, "upper_mark_eV": -2.4}, "Mn 3d": {"electrons_per_atom": 4.9, "centre_eV": -4.69, "lower_mark_eV": -6.6, "upper_mark_eV": -1.7}, "O 2p": {"electrons_per_atom": 5.1, "centre_eV": -3.79, "lower_mark_eV": -6.2, "upper_mark_eV": -2.0}}, "states_at_the_fermi_level_per_eV_per_atom": 0.14, "mean_states_per_eV_per_atom_in_ranges_from_the_fermi_level": {"−1.5 to 0 eV": 0.067, "−0.3 to 0 eV": 0.15, "0 to 0.3 eV": 0.13, "0 to 1.5 eV": 0.11}, "shares_at_the_fermi_level_percent": {"Mn 3d": 53, "O 2p": 38, "Y 4d": 1, "the rest": 8}, "states_at_the_fermi_level_per_eV_per_atom_of_its_element": {"Ca 3d": 0.007, "Y 4d": 0.015, "Mn 3d": 0.38, "O 2p": 0.09}}, "ground_state": {"method": "r²SCAN+U", "program": "our DFT code", "energy_above_hull_meV_per_atom": 0, "magnetic_order": "ferromagnetic"}, "notes_on_the_results": {"notes": ["Within 1.5 eV of the Fermi level the density of states, per eV and atom and averaged over about 0.1 eV, is highest (0.15) at −0.05 eV. Unaveraged, it is under 0.002, as in a gap or a very light band, from about −1.63 to −0.98 eV.", "The remaining notes are on the crystal's structure and ground state.", "The crystal's relaxation began in space group Pc with 20 atoms in the primitive cell, and ended within 0.03 Å of the higher symmetry of space group Pmn2_1.", "The electrons with a U may settle in several states, and this is the lowest that a search found in this cell.", "The crystal comes out as a metal with its U, which suits insulators: a U favours moments, and an order of charges or orbitals that would open a gap can be missed."]}, "run_times": {"this_property": ["Our DFT code, r²SCAN+U single point with density of states, 2 runs (20 atoms, 245 k-points, 1,404-point k-mesh for the density of states, spin-polarised): 3.3 to 4.5 min each on 16 vCPUs (AMD EPYC).", "Of these, the runs added for the analysis of the shells (methods run: r²SCAN+U) used 72 vCPU-minutes.", "Of these, the runs added for the analysis of the Fermi level (methods run: r²SCAN+U) used 53 vCPU-minutes.", "A calculation may also rest on runs that weren't added for it."]}}